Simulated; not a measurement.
{"formula": "LiGaS2", "space_group": "Pna2_1", "property": "the gap in a hybrid made for molecules, with unscreened exchange at long range", "method": {"name": "a long-range corrected hybrid, starting from the crystal as relaxed in r²SCAN", "program": "dft", "settings": {"hybrid": "CAM-B3LYP"}, "run_in": "CAM-B3LYP", "as_run": ["The DFT code calculated the crystal as relaxed in r²SCAN, with no atom moved, in CAM-B3LYP, which has 19% exact exchange at short range and 65% at long range, with parameters fitted to molecules."], "in_general": "CAM-B3LYP (Yanai et al., 2004) and LC-ωPBE (Vydrov and Scuseria, 2006) lack a crystal's screening. Spin–orbit coupling and zero-point motion are left out. Allowing for those, in our tests CAM-B3LYP's gaps were 1 to 3 eV too wide in semiconductors and main-group oxides, and LC-ωPBE's 4 to 5, reaching 5 and 7 with partly filled d shells. CAM-B3LYP was within about 1 eV in alkali halides and alkaline-earth fluorides. The DFT code gives the levels and the moments. Our own scripts find the band edges, taking levels between the k-mesh's points from a like hybrid of shorter range."}, "notes": ["The DFT code calculated the crystal as relaxed in r²SCAN, with no atom moved, in CAM-B3LYP, which has 19% exact exchange at short range and 65% at long range, with parameters fitted to molecules."], "structure": {"cell": {"a": 6.532, "b": 7.87, "c": 6.244}, "sites": [["Li", "4a", 0.0854, 0.1224, 0], ["Ga", "4a", 0.0734, 0.626, 0.0037], ["S", "4a", 0.0663, 0.6163, 0.3699], ["S", "4a", 0.0944, 0.1363, 0.3892]], "relaxed_in": "r²SCAN", "starting_structure": "a measured one from the Crystallography Open Database"}, "values": {"band_gap_by_CAM-B3LYP_in_eV": 7.02}, "notes_on_the_results": {"notes": ["Band gap (CAM-B3LYP): 7.02 eV, direct, at Γ. r²SCAN's own gap is 3.66 eV, and direct."]}, "run_times": {"this_calculation": ["CAM-B3LYP single point (16 atoms, 3×3×3 k-mesh): 58 s on 16 vCPUs (Intel Xeon).", "The DFT code, double-range-separated hybrid single point with band energies (16 atoms, 3×3×3 k-mesh, bands at 7 k-points): 88 s on 16 vCPUs (AMD EPYC).", "Together these used 39 vCPU-minutes."]}}